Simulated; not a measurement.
{"material": "amorphous As₄₀Sb₁₂S₄₈", "family": "chalcogenide glasses", "design": {"Ge": 0, "As": 40, "Sb": 12, "Si": 0, "Ga": 0, "chalcogens": {"S": 100}}, "nominal_atomic_percent": {"As": 40, "Sb": 12, "S": 48.0}, "method": "One small cell of this glass, which a learned potential quenched from the melt. r²SCAN-D3 in the DFT code relaxed the atoms without spin, in a cell whose volume the potential had set, and HSE06 was run on the result. A gap lies between a cell's highest filled and lowest empty levels at Γ. The gap without tail states leaves about four orbitals per hundred atoms out of each band. The formation energy is from the elements' crystals, with no correction. The quench is many orders of magnitude faster than any real melt's, and the glass has no hydrogen or pores, so a deposited film may be denser or lighter. This composition may crystallise or unmix when it is really melted. In tests r²SCAN-D3 lowered the potential's resting cells by 20 to 75 meV/atom, so the potential's structures are approximate. No glass with Sb and without Ge was compared with measurements. In such selenides this potential has given Sb four Se at 2.72 Å, where measured Ge–Ga–Sb–Se glasses have three at 2.58 Å, so this network may be its artefact.", "check_against_measurements": "None of these values has been checked against measurements.", "atoms_in_the_cell": {"As": 32, "S": 38, "Sb": 10}, "shows_crystalline_order": false, "formation_energy_ev_per_atom": -0.067, "r2scan_gap_ev": 1.271, "r2scan_gap_without_tail_states_ev": 1.827, "hse06_gap_ev": 1.735, "hse06_gap_without_tail_states_ev": 2.318, "relaxation": {"converged": true, "steps": 16, "energy_change_ev": -1.643, "largest_force_left_ev_per_angstrom": 0.048}, "structure_from_the_learned_potential": {"cubic_cell_side_angstrom": 13.074, "positions_angstrom": {"As": [[12.406, 9.648, 0.614], [5.425, 6.951, 5.666], [12.061, 0.494, 1.322], [0.787, 2.548, 11.769], [0.97, 6.485, 12.824], [2.185, 12.045, 11.39], [7.919, 0.357, 7.109], [10.506, 5.22, 4.225], [1.836, 1.75, 9.616], [13.046, 11.475, 5.232], [11.999, 8.472, 4.476], [5.912, 12.67, 5.742], [7.544, 1.245, 2.328], [0.989, 3.695, 5.456], [11.824, 7.538, 12.433], [7.208, 4.777, 2.626], [9.386, 11.391, 6.911], [9.985, 9.865, 3.831], [6.795, 1.63, 10.491], [6.962, 12.576, 9.203], [6.195, 10.962, 1.956], [3.782, 10.983, 13.019], [2.579, 0.363, 5.73], [9.763, 5.191, 9.415], [12.31, 8.806, 10.337], [5.251, 6.471, 0.159], [3.035, 7.558, 5.052], [0.802, 1.861, 2.45], [10.626, 12.057, 4.82], [9.238, 2.275, 10.6], [5.047, 3.986, 3.853], [10.151, 10.45, 1.359]], "S": [[2.967, 9.304, 6.519], [9.416, 2.063, 3.318], [2.404, 11.556, 1.627], [12.761, 2.14, 4.38], [12.757, 3.51, 7.259], [8.765, 9.53, 10.215], [8.864, 4.374, 11.351], [8.534, 1.026, 0.284], [7.93, 6.078, 8.452], [4.877, 5.349, 7.092], [3.506, 0.722, 10.778], [10.971, 6.294, 2.271], [5.622, 4.248, 12.88], [9.673, 3.056, 8.496], [0.191, 3.79, 1.39], [12.314, 10.669, 11.64], [2.697, 3.833, 9.544], [10.994, 6.86, 5.703], [12.576, 9.596, 6.355], [2.244, 8.38, 12.565], [3.472, 5.116, 2.649], [9.046, 8.637, 0.674], [5.452, 12.491, 0.432], [12.506, 0.75, 12.177], [7.68, 12.21, 3.186], [10.813, 12.055, 8.503], [5.774, 3.017, 9.113], [3.497, 8.529, 3.055], [6.622, 7.128, 11.559], [8.258, 5.614, 4.46], [4.605, 2.08, 2.715], [6.367, 10.402, 5.642], [12.349, 3.833, 10.736], [2.637, 10.735, 9.631], [6.576, 6.824, 1.985], [2.848, 2.564, 6.154], [0.743, 12.785, 6.928], [4.201, 12.795, 7.225]], "Sb": [[0.419, 6.097, 2.426], [7.274, 9.409, 12.172], [9.293, 11.925, 10.45], [1.931, 8.413, 10.123], [3.878, 10.914, 3.519], [0.61, 5.011, 8.997], [7.086, 4.086, 7.281], [3.58, 3.377, 0.866], [10.319, 2.555, 1.081], [5.26, 9.072, 7.395]]}}, "structure_relaxed_by_dft": {"cubic_cell_side_angstrom": 13.074, "positions_angstrom": {"As": [[12.468, 9.508, 0.58], [5.153, 6.944, 5.653], [12.136, 0.797, 1.612], [0.862, 2.709, 11.977], [1.159, 6.462, 13.006], [2.179, 12.181, 11.165], [7.913, 0.077, 7.041], [10.333, 5.559, 3.979], [1.835, 1.909, 9.834], [0.004, 11.562, 5.231], [12.079, 8.589, 4.309], [5.914, 12.548, 5.644], [7.447, 1.135, 1.516], [1.199, 3.591, 5.808], [12.059, 7.451, 12.312], [7.227, 5.25, 2.361], [9.397, 11.17, 6.748], [10.055, 9.985, 3.679], [6.877, 1.446, 10.373], [6.973, 12.359, 9.153], [5.815, 11.033, 1.779], [3.17, 11.288, 0.225], [2.601, 0.289, 5.908], [9.557, 5.126, 8.988], [12.872, 8.76, 10.331], [5.079, 6.093, 12.974], [2.779, 7.704, 5.343], [0.906, 2.163, 2.608], [10.64, 12.118, 4.765], [9.236, 2.185, 10.139], [5.276, 4.284, 3.823], [10.163, 10.315, 1.157]], "S": [[2.942, 9.313, 6.91], [8.786, 2.291, 2.944], [2.068, 12.087, 2.012], [0.007, 1.989, 4.679], [12.783, 3.394, 7.509], [8.739, 9.146, 10.134], [8.807, 4.236, 10.983], [9.119, 0.801, 12.997], [7.751, 6.065, 8.099], [4.519, 5.501, 7.258], [3.575, 0.898, 10.904], [11.145, 6.657, 2.128], [5.872, 3.914, 13.038], [9.314, 3.066, 7.997], [12.875, 3.973, 1.847], [12.593, 10.6, 11.629], [2.646, 4.055, 9.78], [11.149, 6.944, 5.581], [12.776, 9.571, 6.221], [2.481, 8.302, 12.997], [3.493, 4.827, 2.509], [8.964, 8.447, 0.761], [5.043, 12.602, 0.319], [12.815, 0.798, 12.517], [7.483, 12.26, 2.734], [10.756, 11.833, 8.434], [5.691, 2.903, 9.174], [2.934, 8.757, 3.314], [6.616, 6.822, 11.415], [8.222, 6.38, 4.109], [5.171, 2.089, 3.165], [6.218, 10.283, 5.304], [12.295, 3.991, 11.008], [3.512, 10.57, 10.181], [5.976, 7.037, 1.766], [2.963, 2.405, 6.614], [0.796, 12.612, 7.095], [4.333, 12.63, 7.255]], "Sb": [[0.508, 6.241, 2.551], [7.271, 9.078, 12.13], [9.287, 11.543, 10.358], [2.504, 8.365, 10.521], [3.683, 11.086, 3.647], [0.499, 5.046, 9.178], [6.608, 4.039, 7.192], [3.965, 2.793, 1.126], [10.311, 2.689, 1.002], [5.382, 9.08, 7.291]]}}, "run_times": ["a learned potential's quench at 0.5 K/ps in LAMMPS, 4 melts to a run, 4 runs (400 atoms): 7,022 to 7,232 s each on 4 vCPUs (AMD EPYC).", "a learned potential's quench of 6 small cells in LAMMPS (81 atoms): 317 s on 4 vCPUs (AMD EPYC).", "r²SCAN-D3 relaxation, 6 runs (78 to 81 atoms): 113 to 317 s each on 16 vCPUs (AMD EPYC, Intel Xeon).", "r²SCAN-D3 single point, 6 runs (78 to 81 atoms): 7 to 13 s each on 16 vCPUs (AMD EPYC).", "HSE06 single point, 6 runs (78 to 81 atoms): 23 to 54 s each on 16 vCPUs (AMD EPYC, Intel Xeon)."]}